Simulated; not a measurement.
{"formula": "Ba4RhIr2O10", "space_group": "Cmc2_1", "property": "electric field gradients and quadrupole couplings", "method": {"name": "r²SCAN", "program": "dft", "known_error": "These runs use the DFT code's usual PAW data, as the ground state did."}, "notes": ["The gradients are for atoms at rest. Vzz is the tensor's principal value of largest size. A coupling is the size of eQVzz/h, for the isotope's tabulated quadrupole moment Q (Stone, IAEA, INDC(NDS)-0833, 2021). A site's number counts its element's sites in the structure's order.", "Spin–orbit coupling is left out, which can move the gradients at and beside Ir. In our tests it moved some heavy elements' by next to nothing, and Bi's in Bi₂Se₃ by over half.", "The gradients are those of the magnetic state, whose order, uneven filling of the orbitals or slight distortion can give a site a gradient or an asymmetry that the structure's symmetry forbids. Where it makes a site's atoms differ, the largest is given. An NQR line leaves out the hyperfine field of that order, which would split it.", "The gradient at Ir depends on how its open d shell is filled, which spin–orbit coupling, left out here, can change. In our tests on four salts of Fe with nearly degenerate d orbitals, the splittings were mostly 1.6 to 3 times too large.", "The remaining notes are on the crystal's structure and ground state.", "The magnetic orders were compared without spin–orbit coupling, which is strong on Ir, and can change which is lowest.", "r²SCAN can choose the wrong magnetic order, or give one to a crystal that really has none."], "caution": "The crystal's structure or ground state is in some doubt; see the notes after the results.", "structure": {"cell": {"a": 5.778, "b": 13.245, "c": 13.234}, "sites": [["Ba", "4a", 0, 0.0051, 0], ["Ba", "4a", 0, 0.2113, 0.2392], ["Ba", "4a", 0, 0.2894, 0.5194], ["Ba", "4a", 0, 0.4917, 0.7603], ["Rh", "4a", 0, 0.3724, 0.03], ["Ir", "4a", 0, 0.13, 0.7329], ["Ir", "4a", 0, 0.2495, 0.8807], ["O", "4a", 0, 0.0173, 0.2208], ["O", "4a", 0, 0.2106, 0.0275], ["O", "4a", 0, 0.2896, 0.7319], ["O", "4a", 0, 0.4795, 0.5421], ["O", "8b", 0.229, 0.1365, 0.848], ["O", "8b", 0.2286, 0.3602, 0.9136], ["O", "8b", 0.2456, 0.1427, 0.6329]], "relaxed_in": "r²SCAN", "starting_structure": "a guess, made by putting other elements into another crystal's structure, and relaxing or resizing it with learned potentials"}, "values": {"sites": {"Ba1": {"Vzz_1e21_V_per_m2": 4.8, "asymmetry": 0.38, "isotope": "137Ba", "quadrupole_coupling_size_MHz": 27.4, "highest_NQR_line_MHz": 14.0}, "Ba2": {"Vzz_1e21_V_per_m2": 8.08, "asymmetry": 0.76, "isotope": "137Ba", "quadrupole_coupling_size_MHz": 46.1, "highest_NQR_line_MHz": 25.2}, "Ba3": {"Vzz_1e21_V_per_m2": 8.16, "asymmetry": 0.74, "isotope": "137Ba", "quadrupole_coupling_size_MHz": 46.6, "highest_NQR_line_MHz": 25.3}, "Ba4": {"Vzz_1e21_V_per_m2": 2.24, "asymmetry": 0.11, "isotope": "137Ba", "quadrupole_coupling_size_MHz": 12.8, "highest_NQR_line_MHz": 6.4}, "Rh": {"Vzz_1e21_V_per_m2": 11.3, "asymmetry": 0.26}, "Ir1": {"Vzz_1e21_V_per_m2": 30.7, "asymmetry": 0.23, "Vzz_axis": "at 48° to its shortest bond (to O)", "isotope": "191Ir", "quadrupole_coupling_size_MHz": 606, "highest_NQR_line_MHz": 306}, "Ir2": {"Vzz_1e21_V_per_m2": 32.9, "asymmetry": 0.25, "Vzz_axis": "at 55° to its shortest bond (to O)", "isotope": "191Ir", "quadrupole_coupling_size_MHz": 650, "highest_NQR_line_MHz": 328}, "O1": {"Vzz_1e21_V_per_m2": 10.9, "asymmetry": 0.48, "isotope": "17O", "quadrupole_coupling_size_MHz": 6.75, "highest_NQR_line_MHz": 1.94}, "O2": {"Vzz_1e21_V_per_m2": -10.5, "asymmetry": 0.44, "isotope": "17O", "quadrupole_coupling_size_MHz": 6.49, "highest_NQR_line_MHz": 1.88}, "O3": {"Vzz_1e21_V_per_m2": -10.8, "asymmetry": 0.3, "isotope": "17O", "quadrupole_coupling_size_MHz": 6.66, "highest_NQR_line_MHz": 1.96}, "O4": {"Vzz_1e21_V_per_m2": 11.5, "asymmetry": 0.16, "isotope": "17O", "quadrupole_coupling_size_MHz": 7.1, "highest_NQR_line_MHz": 2.12}, "O5": {"Vzz_1e21_V_per_m2": -9.81, "asymmetry": 0.11, "isotope": "17O", "quadrupole_coupling_size_MHz": 6.07, "highest_NQR_line_MHz": 1.82}, "O6": {"Vzz_1e21_V_per_m2": -11.7, "asymmetry": 0.09, "isotope": "17O", "quadrupole_coupling_size_MHz": 7.25, "highest_NQR_line_MHz": 2.17}, "O7": {"Vzz_1e21_V_per_m2": 12.5, "asymmetry": 0.38, "isotope": "17O", "quadrupole_coupling_size_MHz": 7.74, "highest_NQR_line_MHz": 2.26}}}, "ground_state": {"method": "r²SCAN", "program": "dft", "energy_above_hull_meV_per_atom": 0, "magnetic_order": "ferromagnetic", "kind_of_order_is_decided_in_this_method": false}, "notes_on_the_results": {"notes": ["By Löwdin's projections in the DFT code, Ir1's d orbitals hold 6.94 electrons, and dxy + dx²−y² − (dxz + dyz)/2 − dz² is +0.39, with z along the axis of Vzz; Ir2's d orbitals hold 7.10 electrons, and dxy + dx²−y² − (dxz + dyz)/2 − dz² is +0.48, with z along the axis of Vzz. These counts move charge from anions to cations, so they compare only between sites with like neighbours, and to about 0.03 electron. A positive imbalance makes Vzz more positive, but uneven p orbitals, which aren't counted, often outweigh it.", "The gradient at Ir1 and Ir2 is less sure than the known error says.", "The remaining notes are on the crystal's structure and ground state.", "The crystal's relaxation began in space group Cc with 34 atoms in the primitive cell, and ended within 0.03 Å of the higher symmetry of space group Cmc2_1.", "The magnetic order is undecided, since the lowest states are too close to rank with confidence.", "Without a U, the gap in r²SCAN of a compound with moments on an open d shell can be several times too narrow.", "We don't give the band gap with spin–orbit coupling, which is in doubt."]}, "run_times": {"this_property": ["r²SCAN single point with electric field gradients (34 atoms, 80 k-points, spin-polarised): 4.0 min on 16 vCPUs (Intel Xeon).", "r²SCAN single point (34 atoms, 80 k-points, spin-polarised): 90 s on 16 vCPUs (AMD EPYC).", "Together these used 87 vCPU-minutes."]}}